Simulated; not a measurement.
{"formula": "RbNa2Cu3P2", "space_group": "R-3m", "property": "relaxed structure and formation energy", "method": {"name": "r²SCAN", "program": "dft", "known_error": "On compounds other than oxides and halides in our tests, it missed measured formation enthalpies by 0.06 eV per atom and volumes by 1.6% on average. Its competing phases and elements may have used any of our builds. Put on one zero, their energies agreed within 0.13 meV per atom in nine of ten, but about one magnetic run in fifty ended in another state."}, "notes": ["A learned potential took the relaxation's first steps, and DFT finished it. No distortion of lower symmetry was looked for, except any that an order of spins or orbitals brings, so the crystal may be unstable against one.", "The hull is built from a list of measured and predicted phases of these elements, in the same method. Most of those were relaxed by a learned potential and then loosely by DFT, which in a few left the potential's cell as it was.", "In our tests the cohesive energies of 22 transition metals missed by 0.4 eV per atom on average, and a compound carries its elements' errors in proportion.", "The formation energy is relative to bcc Rb, bcc Na, fcc Cu and black P (measured enthalpies usually start from red P or else from white P, which lies higher).", "Our list of phases has no other structure of this formula, so none was compared."], "caution": "Some of these results are doubtful; see the notes after them.", "values": {"formation_energy_eV_per_atom": -0.42, "energy_above_hull_meV_per_atom": 0, "cohesive_energy_eV_per_atom": 3.09, "band_gap_eV": 0.7, "gap_is_direct": true, "least_direct_gap_eV": 0.7, "density_g_per_cm3": 3.93, "volume_Å3_per_atom": 20.28, "magnetic_order": "none", "dimensions_of_bonding": 3, "is_polar": false, "nearest_neighbours_Å": {"Cu–P": 2.24, "Na–P": 3.07, "Rb–Na": 3.45}, "neighbours": {"Rb": "6 Na at 3.45 Å, 6 P at 3.50 Å and 6 Cu at 3.65 Å [RbP₆ octahedron, angles 81 to 99°]", "Na": "4 P (3 at 3.07 and 1 at 3.26 Å), 6 Cu at 3.17 Å and 3 Rb at 3.45 Å", "Cu": "2 P at 2.24 Å (180° apart), 4 Cu at 2.66 Å, 4 Na at 3.17 Å and 2 Rb at 3.65 Å", "P": "3 Cu at 2.24 Å, 4 Na (3 at 3.07 and 1 at 3.26 Å) and 3 Rb at 3.50 Å"}, "shortest_distances_of_other_pairs_Å": {"Na–Na": 3.47}, "lowest_mixture_of_other_formulas": [{"formula": "Na3Cu3P2", "space_group": "R-3m", "share_of_atoms": 0.667, "formation_energy_eV_per_atom": -0.407, "structure_is_by_analogy": true}, {"formula": "Rb3Cu3P2", "space_group": "R-3m", "share_of_atoms": 0.333, "formation_energy_eV_per_atom": -0.383, "structure_is_by_analogy": true}], "energy_above_that_mixture_meV_per_atom": -21}, "structure": {"cell": {"a": 5.316, "c": 19.89}, "sites": [["Rb", "3a", 0, 0, 0], ["Na", "6c", 0, 0, 0.4127], ["Cu", "9d", 0.5, 0, 0.5], ["P", "6c", 0, 0, 0.2488]], "relaxed_in": "r²SCAN", "before_relaxation": {"source": "a calculated one from the Open Quantum Materials Database", "space_group": "R-3m", "cell": {"a": 5.361, "c": 19.713}, "sites": [["Rb", "3a", 0, 0, 0], ["Na", "6c", 0, 0, 0.4111], ["Cu", "9d", 0.5, 0, 0.5], ["P", "6c", 0, 0, 0.2502]]}}, "notes_on_the_results": {"notes": ["With a gap as narrow as this crystal's, r²SCAN can put the wrong valley lowest, as it does in Ge.", "Through its 4 P, Na shares edges with 3 Na, and corners with 6 Na (Na–P–Na 120°). That count leaves out Rb and Cu.", "The relaxed crystal is itself among the listed phases, one from OQMD.", "No moments survive from a start with parallel spins.", "The band gap is direct, at the zone-boundary point k = (0, 0, 1.5). Here k is in the reciprocal axes of the conventional cell.", "At its size, the gap in r²SCAN is typically 20 to 40% too narrow, by our tests, and can be under half the real one."]}, "run_times": {"relaxation_and_ground_state": ["The learned potential PET-MAD, first guess at the structure, which DFT may not use (8 atoms): 9 s on 4 vCPUs (Intel Xeon).", "r²SCAN single point, 3 runs (8 atoms): from 14 s (245 k-points) to 15 s (256 k-points) on 4 vCPUs (Intel Xeon), summing to 44 s.", "r²SCAN relaxation (8 atoms, 196 k-points, 5 steps): 23 s on 4 vCPUs (Intel Xeon).", "r²SCAN single point with band energies, 2 runs (8 atoms, 196 k-points): 12 s (bands at 12 k-points) and 24 s (bands at 91 k-points) on 4 vCPUs (Intel Xeon).", "Together these used 7.5 vCPU-minutes."]}}